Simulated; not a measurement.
{"formula": "KC3O5N4H", "space_group": "P-1", "property": "band gap under pressure", "method": {"name": "r²SCAN, from cells of slightly less and more volume with the shape and atoms relaxed, at 0 K", "program": "dft", "known_error": "In our tests of r²SCAN on nine mostly stiff crystals without moments, the gap's dE/d ln V was on average 1.0 eV from the measured one and its dE/dP 7 meV per GPa, though a soft crystal's error per GPa can be many times that."}, "notes": ["The remaining notes are on the crystal's structure and ground state.", "The gap in r²SCAN is typically 20 to 30% too narrow, by our tests."], "caution": "Some of these results are doubtful; see the notes after them.", "values": {"gap_slope_with_pressure_meV_per_GPa": -32.1, "gap_slope_with_log_volume_eV": 0.55, "least_direct_gap_slope_with_log_volume_eV": 0.55, "hydrostatic_bulk_modulus_GPa": 17.1}, "structure": {"cell": {"a": 6.815, "b": 7.218, "c": 7.836, "alpha": 85.09, "beta": 82.54, "gamma": 65.01}, "sites": [["K", "2i", 0.1909, 0.1642, 0.4354], ["C", "2i", 0.2376, 0.1319, 0.902], ["C", "2i", 0.3903, 0.3282, 0.8403], ["C", "2i", 0.4876, 0.4552, 0.7418], ["O", "2i", 0.1611, 0.7176, 0.7737], ["O", "2i", 0.1991, 0.5404, 0.4042], ["O", "2i", 0.1983, 0.8244, 0.2863], ["O", "2i", 0.2804, 0.1776, 0.0501], ["O", "2i", 0.4222, 0.7771, 0.6247], ["N", "2i", 0.301, 0.2183, 0.7681], ["N", "2i", 0.2961, 0.6356, 0.3193], ["N", "2i", 0.3556, 0.6583, 0.7106], ["N", "2i", 0.3835, 0.3098, 0.0079], ["H", "2i", 0.1588, 0.0292, 0.9064]], "relaxed_in": "r²SCAN", "starting_structure": "a measured one from the Crystallography Open Database"}, "ground_state": {"method": "r²SCAN", "program": "dft", "energy_above_hull_meV_per_atom": 711, "band_gap_eV": 2.97, "magnetic_order": "none"}, "notes_on_the_results": {"notes": ["With 2% less and more volume (steps of 0.02 in ln V), and the shape and atoms relaxed, the pressure changes by +0.37 and −0.31 GPa, which is a bulk modulus of 17.1 GPa. Each 1% of volume changes a by 0.28%, b by 0.19% and c by 0.48%, and the angles too.", "The r²SCAN gap changes by −11 meV when squeezed and by +11 meV when stretched, so dE/d ln V is 0.55 eV and dE/dP is −32.1 meV per GPa.", "The gap stays direct, so the least direct gap has nearly the same slope.", "A slope of under 1 eV in the volume is within the method's error, so even its sign is unsure."]}, "run_times": {"this_property": ["r²SCAN relaxation in a fixed cell, 11 runs (28 atoms, 120 k-points): from 30 s (4 steps) to 65 s (11 steps) on 16 vCPUs (AMD EPYC), summing to 8.2 min.", "r²SCAN single point with band energies, 3 runs (28 atoms, 36 k-points): from 13 s (bands at 77 k-points) to 17 s (bands at 78 k-points) on 16 vCPUs (AMD EPYC), summing to 44 s.", "Together these used 2.4 vCPU-hours."]}}